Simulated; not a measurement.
{"formula": "K2BaPu2O7", "space_group": "I4/mmm", "property": "magnetic ground state among collinear orders", "method": {"name": "r²SCAN", "program": "dft", "known_error": "On compounds of Ce, Yb and the actinides in our tests, it told rightly whether a magnet has a net moment or is an antiferromagnet in 29 of 41, and gave moments to 30 of 43 that have no magnetic order."}, "notes": ["The moments are spins alone, and a site's is that within a sphere whose radius is about 0.4 of its atom's shortest bond.", "A label such as O2 counts that element's sites, in the structure's order.", "The values with spin–orbit coupling rest on a further run, with no atom moved and the spins started along c. All the others leave it out. A small change in an actinide's spin doesn't show that the coupling matters little.", "A partly filled 5f shell has several states in r²SCAN, and a calculation can end in one that is up to 0.1 eV per atom above the lowest, with another gap and another ranking of the magnetic orders.", "The moments on plutonium are the spins alone, without the orbital moment, which opposes the spin and is usually as large or larger. The real moments on plutonium, and their order, may be quite different, or they may vanish.", "r²SCAN puts the filled 5f levels of plutonium too high and the empty ones too low, so the real gap may be much wider than r²SCAN's, as it was by 1.5 to 2 eV in our tests of three dioxides."], "caution": "Some of these results are doubtful; see the notes after them.", "values": {"magnetic_order": "antiferromagnetic", "kind_of_order_is_decided_in_this_method": true, "net_moment_μB_per_formula_unit": 0.0, "site_moments_μB": {"Pu": [2.67, -2.67], "O2": [0.14, -0.14], "O3": [0.07, -0.07, 0.03, -0.03]}, "with_spin_orbit": {"sizes_of_spin_moments_μB": {"Pu": 2.5}}, "without_it_on_the_same_k_points": {"sizes_of_spin_moments_μB": {"Pu": 2.67}}, "list_of_orders_from_another_structure_or_filling": [{"order": "spins opposed in none of the Pu–Pu pairs at 4.31 Å, half at 4.34 Å and half at 7.27 Å", "energy_meV_per_magnetic_atom": -132}, {"order": "spins opposed in all of the Pu–Pu pairs at 4.31 Å, all at 4.34 Å and half at 7.27 Å", "energy_meV_per_magnetic_atom": -120}, {"order": "spins opposed in none of the Pu–Pu pairs at 4.31 Å, all at 4.34 Å and half at 7.27 Å", "energy_meV_per_magnetic_atom": -110}, {"order": "spins opposed in all of the Pu–Pu pairs at 4.31 Å, half at 4.34 Å and half at 7.27 Å", "energy_meV_per_magnetic_atom": -105}, {"order": "the ground state's order (spins opposed in all of the Pu–Pu pairs at 4.31 Å, none at 4.34 Å and all at 7.27 Å)", "energy_meV_per_magnetic_atom": -6.3}, {"order": "parallel spins", "energy_meV_per_magnetic_atom": 0}]}, "structure": {"cell": {"a": 4.353, "c": 21.758}, "sites": [["K", "4e", 0, 0, 0.1899], ["Ba", "2a", 0, 0, 0], ["Pu", "4e", 0, 0, 0.4011], ["O", "2b", 0, 0, 0.5], ["O", "4e", 0, 0, 0.3117], ["O", "8g", 0, 0.5, 0.0907]], "relaxed_in": "r²SCAN", "starting_structure": "a calculated one from the Alexandria database"}, "ground_state": {"method": "r²SCAN", "program": "dft", "energy_above_hull_meV_per_atom": 11}, "notes_on_the_results": {"notes": ["By their coarse meshes of k-points, the list's energies can be several meV off.", "Spins are opposed in all of the Pu–Pu pairs at 4.30 Å and in none at 4.35 Å. The spins form alternating (001) layers, 4.3 to 6.6 Å apart. The pairs that O bridges at over 140° are Pu–O–Pu at 4.30 Å (180°), all opposed; and Pu–O–Pu at 4.35 Å (171°), all parallel.", "This is the lowest state found from 13 collinear starts. The list's distances and energies, per Pu, are from rougher runs with fewer k-points, on the structure to which parallel spins first relaxed. With the two compared states relaxed and with the full k-points, this state lies 18.4 meV per Pu below parallel spins. The order that is lowest in the list ends 13.5 meV per Pu above this one. The list leaves out further states, from −6.5 up. In the list, the states at −6.3 and 0 are metals.", "Parallel spins gain 135 meV per Pu on leaving the crystal's symmetry, under which the electrons share a degenerate level's orbitals equally. That comes from filling some of those orbitals rather than others, together with the distortion, and mostly from the filling if the atoms hardly move. The comparison of the orders allows for it.", "Spin–orbit coupling, which the search of orders leaves out, splits an f shell's levels by itself, so the real crystal may gain nothing by distorting.", "A distortion to a lower symmetry shifts atoms by up to 0.02 Å, which is averaged out in the structure that is given. Before that averaging, Pu has 6 O at 1.95 to 2.21 Å.", "The list is from before parallel spins gained 135 meV per Pu, so its differences hold much of that gain, and aren't couplings of the spins."]}}